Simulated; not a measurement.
{"formula": "Ba6GaBr5", "space_group": "C2/m", "property": "plasma frequency and Fermi velocity", "method": {"name": "r²SCAN+rVV10", "program": "The DFT code and BoltzTraP2 26.3.1", "known_error": "In our tests on 28 metals, its plasma frequencies missed the measured ones by 13% in the median and were mostly too high, most of all in the magnets Fe and FeSn, at 1.7 and 2.6 times the measured."}, "notes": ["BoltzTraP2 interpolated the bands from 402 irreducible k-points. The sums over the Fermi surface are at 300 K, without spin–orbit coupling. The plasma frequency is Drude's, unscreened. All electrons are taken to have one mean free path λ, which isn't calculated. Correlations that make electrons heavier are left out."], "structure": {"cell": {"a": 8.219, "b": 14.123, "c": 8.149, "beta": 109.21}, "sites": [["Ba", "4i", 0.2392, 0, 0.7554], ["Ba", "8j", 0.2406, 0.1609, 0.2405], ["Ga", "2a", 0, 0, 0], ["Br", "2d", 0, 0.5, 0.5], ["Br", "4g", 0, 0.3349, 0], ["Br", "4h", 0, 0.1707, 0.5]], "relaxed_in": "r²SCAN+rVV10", "starting_structure": "a calculated one from the Alexandria database"}, "values": {"plasma_frequency_eV": 2.64, "rms_fermi_velocity_1e5_m_per_s": 4.98, "resistivity_times_mean_free_path_1e-16_ohm_m2": 35.8, "lowest_plasma_frequency_eV": 2.59, "highest_plasma_frequency_eV": 2.74, "resistivity_times_mean_free_path_along_best_axis_1e-16_ohm_m2": 33.6, "resistivity_times_mean_free_path_along_worst_axis_1e-16_ohm_m2": 37.1}, "ground_state": {"method": "r²SCAN+rVV10", "program": "dft", "energy_above_hull_meV_per_atom": 6, "magnetic_order": "none"}, "notes_on_the_results": {"notes": ["The plasma frequency is 2.74 eV at 4° from a, 2.60 along b and 2.59 at 4° from the normal to the ab plane, with a root mean square of 2.64. On their own k-mesh, these sums have 0.40 states per eV and atom at the Fermi level.", "The resistivity times λ is 33.6 × 10⁻¹⁶ Ω m² at 4° from a, 37.0 at 4° from the normal to the ab plane and 37.1 along b, with a harmonic mean of 35.8."]}, "run_times": {"this_property": ["r²SCAN+rVV10 single point with band energies, 5 runs (12 atoms, 5×5×5 k-mesh): from 17 s (bands at 150 k-points) to 65 s (bands at 320 k-points) on 16 vCPUs (Intel Xeon), summing to 3.4 min.", "BoltzTraP2, band interpolation and Boltzmann transport, 3 runs (12 atoms, 6 bands): from 2 s (63 irreducible k-points) to 3 s (402 irreducible k-points) on 4 vCPUs (Intel Xeon), summing to 7 s.", "Together these used 54 vCPU-minutes."]}}